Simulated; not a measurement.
{"formula": "EuBe2(BO3)2", "space_group": "Fddd", "property": "refractive index and optical absorption", "method": {"name": "r²SCAN by independent particles, moved to HSE06's gap, without excitons, local fields, phonons or spin–orbit coupling", "program": "dft", "known_error": "We have no test on magnets, and in our tests on 54 other crystals with direct gaps over 1.2 eV, it missed the refractive index measured below the gap by 3% on average."}, "notes": ["The onsets share the error of HSE06's gap. In our tests on three rock-salt chalcogenides of divalent europium, HSE06's gap was 1 to 1.5 eV narrower than the measured one, and we have no test on its other compounds.", "The remaining notes are on the crystal's structure and ground state.", "r²SCAN can make the volume of a compound of divalent Eu 5% too small.", "r²SCAN puts europium's filled 4f states too high, so the real gap may be much wider than r²SCAN's.", "r²SCAN can choose the wrong magnetic order, or give one to a crystal that really has none."], "caution": "Some of these results are doubtful; see the notes after them.", "structure": {"origin_choice": 2, "cell": {"a": 6.046, "b": 11.485, "c": 12.885}, "sites": [["Eu", "8a", 0.125, 0.125, 0.125], ["Be", "16g", 0.125, 0.125, 0.5332], ["B", "16f", 0.125, 0.4064, 0.125], ["O", "16f", 0.125, 0.5256, 0.125], ["O", "32h", 0.0902, 0.3471, 0.0345]], "relaxed_in": "r²SCAN", "starting_structure": "a guess, made by putting other elements into another crystal's structure, and relaxing or resizing it with learned potentials"}, "values": {"refractive_index_at_long_wavelengths": 1.67, "electronic_permittivity": 2.77, "refractive_index_at_589_nm": 1.68, "refractive_index_at_589_nm_by_polarisation": {"along a": 1.65, "along b": 1.69, "along c": 1.7}, "birefringence_at_long_wavelengths": 0.05, "birefringence_at_589_nm": 0.05, "abbe_number": 51, "onset_of_direct_absorption_at_1_per_μm_eV": 4.37, "onset_above_band_gap_eV": 0.56, "onset_of_direct_absorption_at_10_per_μm_eV": 4.84, "direct_absorption_at_589_nm_per_μm": 0, "efficiency_of_an_ideal_solar_cell_0.5_μm_thick_by_direct_absorption_percent": 0.0}, "ground_state": {"method": "r²SCAN", "program": "dft", "energy_above_hull_meV_per_atom": 39, "magnetic_order": "ferromagnetic", "kind_of_order_is_decided_in_this_method": false}, "notes_on_the_results": {"notes": ["Every transition is moved up by 2.29 eV, which makes the least direct gap 3.81 eV, as in HSE06. That is also its band gap.", "The transition across r²SCAN's least direct gap, at Γ, is forbidden or nearly so: its Kane energy 2|p|²/m is under 0.01 eV. No transition at that point up to 3.0 eV higher has a mean Kane energy of 1 eV.", "Direct absorption that is under 1 per μm, but can still matter in a thick piece, begins at the least direct gap of 3.81 eV.", "Some polarisation reaches 1 per μm at 4.34 eV, and at 4.46 eV all of them do, a spread of 0.12 eV. By axis, it is first reached at 4.34 eV along a, 4.46 eV along b and 4.40 eV along c.", "Up to 11 eV, the mean ε₂, smoothed by 0.1 eV, has peaks of 0.88 at 4.9 eV and 0.40 at 6.8 eV.", "The shift exceeds the gap that it corrects, so the strength of the absorption near the edge is uncertain. Where that absorption is strong, the index is uncertain too, even at long wavelengths. In a magnet one shift for all transitions is crude, and those within an ion's own shell, which colour many such crystals, are missing. r²SCAN misplaces the f levels of Eu, so the transitions from or to them are unreliable.", "The remaining notes are on the crystal's structure and ground state.", "The magnetic order is undecided, since the lowest states are too close to rank with confidence.", "The gap depends on the order: in r²SCAN and on the same k-points, another state, with opposed spins and no net moment, has a gap that is 0.15 eV wider."]}, "run_times": {"this_property": ["HSE06 single point with band energies (22 atoms, 45 k-points, bands at 5 k-points, spin-polarised): 53 s on 16 vCPUs (Intel Xeon).", "r²SCAN single point with independent-particle optics (22 atoms, 192 k-points, 48-point k-mesh for the optics, 149 bands, k·p interpolation between the k-points, spin-polarised): 21 s on 16 vCPUs (AMD EPYC).", "r²SCAN single point with independent-particle optics (22 atoms, 192 k-points, 1 k-point for the optics, 54 empty bands, spin-polarised): 41 s on 16 vCPUs (Intel Xeon).", "Together these used 31 vCPU-minutes."]}}